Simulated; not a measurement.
{"formula": "Ni4Rh7Ir", "space_group": "P-1", "property": "Mössbauer parameters", "of": {"nucleus": "193Ir"}, "method": {"name": "r²SCAN", "program": "dft", "known_error": "These runs use the DFT code's usual PAW data, as the ground state did."}, "notes": ["The hyperfine field rests on the calculated magnetic order, leaves out its orbital and dipolar parts, which can be as large, and isn't given as a value. It has hardly been tested at this nucleus, and may be several times off.", "Spin–orbit coupling is left out, which can move the gradients at and beside Ir. In our tests it moved some heavy elements' by next to nothing, and Bi's in Bi₂Se₃ by over half.", "The gradients are those of the magnetic state, whose order, uneven filling of the orbitals or slight distortion can give a site a gradient or an asymmetry that the structure's symmetry forbids.", "The remaining notes are on the crystal's structure and ground state.", "r²SCAN can give a metal moments that are too large, or that the real one lacks, and can choose the wrong order."], "structure": {"cell": {"a": 4.585, "b": 5.265, "c": 6.934, "alpha": 100.75, "beta": 109.03, "gamma": 89.95}, "sites": [["Ni", "2i", 0.1646, 0.9158, 0.6631], ["Ni", "2i", 0.3323, 0.3321, 0.3339], ["Rh", "1a", 0, 0, 0], ["Rh", "2i", 0.1651, 0.4164, 0.662], ["Rh", "2i", 0.3341, 0.8354, 0.3392], ["Rh", "2i", 0.4985, 0.7508, 0.9961], ["Ir", "1c", 0, 0.5, 0]], "relaxed_in": "r²SCAN", "starting_structure": "a calculated one from the Alexandria database"}, "values": {"sites": {"Ir": {"isomer_shift_mm_per_s": 0.97, "quadrupole_splitting_mm_per_s": -0.63, "Vzz_1e21_V_per_m2": -3.96, "asymmetry": 0.48, "Vzz_axis": "at 26° to its shortest bond (to Rh)", "contact_hyperfine_field_T": null}}}, "ground_state": {"method": "r²SCAN", "program": "dft", "energy_above_hull_meV_per_atom": 46, "magnetic_order": "ferromagnetic"}, "notes_on_the_results": {"notes": ["The parameters are for atoms at rest. Velocities are for the γ ray of 73 keV. The splitting has the sign of eQVzz, for the ground level's tabulated quadrupole moment Q of +751 mb (Stone, IAEA, INDC(NDS)-0833, 2021).", "At Ir, a coarser mesh of k-points changes the quadrupole splitting by 0.07 mm/s.", "At Ir the calculation gives a contact hyperfine field of −30.0 T, counted as positive along the crystal's net spin moment.", "By Löwdin's projections in the DFT code, Ir's d orbitals hold 7.86 electrons, and dxy + dx²−y² − (dxz + dyz)/2 − dz² is −0.04, with z along the axis of Vzz. These counts move charge from anions to cations, so they compare only between sites with like neighbours, and to about 0.03 electron. A positive imbalance makes Vzz more positive, but uneven p orbitals, which aren't counted, often outweigh it.", "The isomer shift is against Ir metal, from the density at the nucleus by a straight line that is fitted to the measured shifts of 7 sites. So few sites make the known error itself unsure, and five of them are complex ions, which we calculated in salts of our own choice."]}, "run_times": {"this_property": ["r²SCAN single point with electric field gradients (12 atoms, 1,152 k-points, spin-polarised): 7.0 min on 16 vCPUs (Intel Xeon).", "r²SCAN single point with electric field gradients on a coarser k-mesh as a check (12 atoms, 630 k-points, spin-polarised): 4.8 min on 16 vCPUs (Intel Xeon).", "r²SCAN single point (12 atoms, 672 k-points, spin-polarised): 3.9 min on 16 vCPUs (Intel Xeon).", "Together these used 4.2 vCPU-hours."]}}